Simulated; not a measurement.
{"formula": "SiO2", "space_group": "C2/c", "property": "point defect", "of": {"defect": "F on O's site", "site": ["O", "8f", 0.1059, 0.1607, 0.9315]}, "method": {"name": "DD-RSH-CAM supercell at one k-point, with the atoms held where r²SCAN left them after a search in PBEsol, and corrected for its size", "program": "VASP 6.6.1, with our DFT code for the band gap and the permittivities, and pydefect 0.10.1 for the correction", "known_error": "Seventeen donors' levels were 0.19 eV from measured ones on average, but the six deeper than 0.1 eV were 0.4 off and the worst 1.7."}, "notes": ["Only the nearest neighbours are listed, so longer bonds may be left out.", "In our tests on nine oxides of Zn, Cd or main-group metals, DD-RSH-CAM's gap was always wider than the measured one, by 0.7 eV on average. So this gap may be too wide, and levels may lie nearer one edge or both than is given.", "The remaining notes are on the crystal's structure and ground state.", "The gap in r²SCAN is typically 20 to 30% too narrow, by our tests."], "caution": "Some of these results are doubtful; see the notes after them.", "values": {"host_band_gap_eV": 10.88, "stable_charges": [1, -1], "further_charges_may_be_stable": true, "transition_levels": [{"charges": "+1/-1", "above_valence_band_eV": 7.45, "below_conduction_band_eV": 3.43}]}, "structure": {"cell": {"a": 13.786, "b": 4.867, "c": 8.708, "beta": 128.84}, "sites": [["Si", "4e", 0, 0.0317, 0.25], ["Si", "8f", 0.1666, 0.2518, 0.1533], ["O", "8f", 0.0638, 0.2249, 0.1853], ["O", "8f", 0.1059, 0.1607, 0.9315], ["O", "8f", 0.2121, 0.4331, 0.6867]], "relaxed_in": "r²SCAN", "starting_structure": "a measured one from the Crystallography Open Database"}, "ground_state": {"method": "r²SCAN", "program": "our DFT code", "energy_above_hull_meV_per_atom": 0, "magnetic_order": "none"}, "notes_on_the_results": {"notes": ["Charges from +1 to −1 were calculated, in a supercell of 72 atoms whose images lie 9.7 Å apart. There, at one mean-value k-point, away from Γ, VASP relaxed 13 defect structures with PBEsol, and then, with r²SCAN, the best at each charge that the defect held. A relaxation stops, often at its first step in the second functional, once it is predicted to gain under 4 meV more in the first or 8 meV in the second, and that gain is counted. One that runs out of steps may have up to 50 meV left. The size correction (after Kumagai and Oba) uses a static permittivity of 4.2 to 4.6 by axis. Of three sites it is on the one that is lowest at a charge of +1, by 0.03 and 0.04 eV in PBEsol. Its other charges were started only there, and on another site its levels may differ.", "VASP then ran DD-RSH-CAM on three of the defect's structures and on the perfect cell, with the atoms held. Those are the states that were stable in r²SCAN or might become so, and the hybrid hasn't tested any other charge. The valence-band top is the perfect cell's highest level, moved by r²SCAN's step from its k-point to the true top, and the gap of 10.9 eV is DD-RSH-CAM's by our DFT code. DD-RSH-CAM's share of exact exchange falls from 100% at short range to 42% at long range, which is the inverse of the crystal's electronic permittivity, and is half way between at 0.3 Å.", "As the Fermi level rises through the gap, the defect's charge goes from +1 to −1. (+1/−1) lies 7.45 eV above the valence-band top and 3.43 eV below the conduction-band bottom. It takes more than one electron at once, but there the charge 0 lies 0.05 eV higher, so near that a negative U isn't shown.", "Counting from the valence-band top, the study from r²SCAN's energies, in HSE06's gap of 7.8 eV, has (+1/−1) at 5.23 eV. That puts (+1/−1) 2.54 eV below HSE06's conduction-band bottom.", "At a charge of +1, it has 2 Si at 1.75 to 1.78 Å, where O had 2 Si at 1.61 Å. At a charge of −1, it has 1 Si at 1.71 Å, where O had 2 Si at 1.61 Å (of which 1 Si is now 2.77 Å away), and lies 1.5 Å off the site.", "At a charge of 0, DD-RSH-CAM leaves a force of 1.2 eV/Å, net of any in the perfect cell, on an atom of a localised state that misses being stable by 0.05 eV, so that state might gain up to some tenths of an eV by relaxing.", "Another form of this crystal is 2 meV per atom lower, so this one may be unstable to a distortion that this supercell can't hold."]}, "run_times": {"this_property": ["Our DFT code, r²SCAN DFPT permittivity and Born charges with their ground state (18 atoms, 45 k-points, further k-points of its own for the field's response): 10 s on 16 vCPUs (AMD EPYC).", "Our DFT code, RPA@r²SCAN dielectric matrix at one q-point with its ground state (18 atoms, 3 k-points, 949 empty bands, 150 eV screening cutoff): 20 s on 16 vCPUs (AMD EPYC).", "Our DFT code, DD-RSH-CAM single point (18 atoms, 30 k-points): 44 s on 16 vCPUs (AMD EPYC).", "Our DFT code, DD-RSH-CAM's screened stand-in single point with band energies (18 atoms, 30 k-points, bands at 1 k-point): 47 s on 16 vCPUs (AMD EPYC).", "Our DFT code, r²SCAN single point (18 atoms, 45 k-points): 8 s on 4 vCPUs (AMD EPYC).", "Our DFT code, HSE06 single point with band energies (18 atoms, 30 k-points, bands at 1 k-point): 49 s on 16 vCPUs (AMD EPYC).", "Our DFT code, r²SCAN single point with band energies (18 atoms, 108 k-points, bands at 4 k-points): 11 s on 4 vCPUs (AMD EPYC).", "Our DFT code, r²SCAN DFPT Γ-point phonons, permittivity and Born charges with their ground state (18 atoms, 45 k-points, further k-points of its own for the field's response): 22 s on 16 vCPUs (AMD EPYC).", "pydefect, finite-size charge corrections, 14 runs: 2 to 3 s each on 4 vCPUs (Intel Xeon), summing to 29 s.", "Its runs, timed or not, include those on the perfect crystal, and the semilocal search for the defect's structures."]}}